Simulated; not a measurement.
{"formula": "Cu2PuBr8", "space_group": "C2/m", "property": "magnetic ordering temperature, exchange couplings and magnons", "method": {"name": "r²SCAN+U+rVV10 (U = 3 eV on Cu) fit to collinear orders' energies, with a classical Monte Carlo", "program": "The DFT code and UppASD 6.0.2", "known_error": "Our tests had too few crystals with such spins to give its error."}, "notes": ["These values belong to the calculated collinear order, which may well not be the real one, and another order would have others.", "The couplings are from the energies of collinear orders, with the relaxed crystal held. 10 runs were made, in cells of up to 22 atoms. The k-meshes have 30 to 36 points. The order's distortion, which is averaged out of the structure, is left out of these runs too. It lowers the calculated order, so the model can understate that order's stability and its ordering temperature.", "The Curie–Weiss temperature is much rougher than an ordering temperature, and can have the wrong sign where couplings compete.", "With the same couplings, quantum spins S would have mean-field and Curie–Weiss temperatures (S + 1)/S times as large as these classical ones.", "With a U the couplings and magnons may still be too strong. Classical spins order too low, which can hide that in the temperature.", "The remaining notes are on the crystal's structure and ground state.", "A partly filled 5f shell has several states in r²SCAN, and a calculation can end in one that is up to 0.1 eV per atom above the lowest, with another gap and another ranking of the magnetic orders.", "r²SCAN puts the filled 5f levels of plutonium too high and the empty ones too low, so the real gap may be much wider than r²SCAN's, as it was by 1.5 to 2 eV in our tests of three dioxides.", "r²SCAN+U+rVV10 can choose the wrong magnetic order, or give one to a crystal that really has none."], "caution": "Some of these results are doubtful; see the notes after them.", "values": {"curie_temperature_K": null}, "structure": {"cell": {"a": 10.77, "b": 10.43, "c": 6.356, "beta": 105.7}, "sites": [["Cu", "4i", 0.1844, 0, 0.6662], ["Pu", "2a", 0, 0, 0], ["Br", "4i", 0.237, 0, 0.327], ["Br", "4i", 0.4262, 0, 0.8202], ["Br", "8j", 0.0991, 0.1886, 0.7895]], "relaxed_in": "r²SCAN+U+rVV10 (U = 3 eV on Cu)", "starting_structure": "a calculated one from the Alexandria database"}, "ground_state": {"method": "r²SCAN+U+rVV10", "program": "dft", "energy_above_hull_meV_per_atom": 77, "magnetic_order": "ferromagnetic", "kind_of_order_is_decided_in_this_method": false}, "notes_on_the_results": {"notes": ["The fit is too poor for any of the figures below to be given as a value. Such a misfit comes from couplings of more than two spins, from orbitals that are filled differently in different orders, or from longer couplings than could be fitted.", "They are fitted to E = −Σ J e·e over pairs of unit vectors, so a positive J favours parallel spins. There are 3 couplings, out to 8.8 Å, which take in those of longer bonds. Of the couplings, 1 is too small to tell from none, and taken as none. The fit misses the energies by 0.18 meV per spin, where those energies span 1.6 meV per spin. The spins are Pu 4.0 μB, by the orders' net moments. Spin–orbit coupling is left out, and the functional describes the f moments of Pu badly, so what follows may be far from the truth.", "The chief couplings in meV, each with the first atom's number of such neighbours: Pu–Pu +0.53 (2 at 6.36 Å), +0.12 (4 at 7.50 Å).", "All of one atom's couplings add up to: Pu +1.52 meV.", "In the model this order is stable against every small turn, so no spiral, canting or other order lies lower.", "In a classical Monte Carlo (UppASD) it orders at 3.6 K, against 5.9 K in mean field. The Curie–Weiss temperature is +5.9 K for these classical spins.", "Magnons, by UppASD's linear spin-wave theory without anisotropy: their band is 1.5 meV wide, and the stiffness D of ħω = Dq² is 4.8 meV Å², the geometric mean of three principal values that run from 3.1 to 11. That is an exchange stiffness A of 0.02 pJ/m.", "The remaining notes are on the crystal's structure and ground state.", "The ground state's moments on plutonium are the spins alone, without the orbital moments that spin–orbit coupling brings. The real moments on plutonium, and their order, may be quite different, or they may vanish.", "The magnetic order is undecided, since the lowest states are too close to rank with confidence.", "The gap depends on the order: in r²SCAN+U+rVV10 and on the same k-points, another state, with opposed spins and no net moment, has a gap that is 0.06 eV wider.", "A distortion to a lower symmetry shifts atoms by up to 0.05 Å, which is averaged out in the structure that is given."]}, "run_times": {"this_property": ["r²SCAN+U+rVV10 single point, 10 runs (22 atoms, spin-polarised): from 62 s to 16 min (both of those: 30 k-points) on 16 vCPUs, summing to 58 min.", "UppASD, classical Heisenberg Monte Carlo temperature scan with the model's ground state and spin waves (2 spins and 6 couplings per cell, supercells of some thousands of spins): 29 s on 16 vCPUs (AMD EPYC).", "Together these used 16 vCPU-hours."]}}